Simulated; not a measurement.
{"formula": "AgPdF3", "space_group": "P2_1/m", "property": "elastic stiffness", "method": {"name": "r²SCAN, from the stresses under strains of about 1% with the atoms relaxed, at 0 K", "program": "dft", "known_error": "In our tests of r²SCAN on semiconductors and insulators without moments, the bulk modulus was typically 6% from the measured one (167 crystals), and the shear modulus 4%, mostly too high (57)."}, "notes": ["The constants are the independent ones, in Voigt's notation, with x along a and y in the plane of a and b.", "The first three moduli are a polycrystal's, as Hill's means of Reuss's and Voigt's bounds, and they give the sound speeds and the Debye temperature. The hydrostatic bulk modulus is a single crystal's, in the limit of zero pressure. The minimum conductivity is Cahill's estimate of what vibrations alone would carry in the same solid fully disordered, at high temperature, and isn't the crystal's.", "An elastically stable crystal can still have unstable vibrations.", "The remaining notes are on the crystal's structure and ground state.", "r²SCAN puts Cu's and Ag's filled d levels too high, so such a compound's gap is typically 1 to 2 eV too narrow, and can close."], "caution": "Some of these results are doubtful; see the notes after them.", "values": {"bulk_modulus_GPa": 43.0, "shear_modulus_GPa": 10.8, "young_modulus_GPa": 29.8, "poisson_ratio": 0.38, "elastically_stable": true, "elastic_constants_GPa": {"C11": 45.6, "C12": 45.4, "C13": 53.0, "C22": 84.3, "C23": 54.3, "C33": 69.1, "C44": 25.6, "C55": 21.6, "C66": 18.7, "C15": -14.5, "C25": -7.8, "C35": -15.0, "C46": 0.1}, "density_g_per_cm3": 6.39, "hydrostatic_bulk_modulus_GPa": 30.0, "bulk_modulus_bounds_GPa": [30.0, 56.0], "shear_modulus_bounds_GPa": [5.3, 16.3], "universal_anisotropy_index": 11, "bulk_over_shear_modulus": 4.0, "young_moduli_along_x_y_z_GPa": [4.0, 36.4, 7.3], "linear_compressibilities_along_x_y_z_per_TPa": [62.8, -2.69, -26.7], "longitudinal_sound_speed_km_per_s": 3.0, "transverse_sound_speed_km_per_s": 1.3, "mean_sound_speed_km_per_s": 1.47, "debye_temperature_K": 181, "minimum_lattice_thermal_conductivity_W_per_m_K": 0.53}, "structure": {"cell": {"a": 4.33, "b": 6.733, "c": 4.87, "beta": 96.83}, "sites": [["Ag", "2e", 0.3366, 0.25, 0.413], ["Pd", "2a", 0, 0, 0], ["F", "2e", 0.8316, 0.25, 0.8203], ["F", "4f", 0.2878, 0.5182, 0.7202]], "relaxed_in": "r²SCAN", "starting_structure": "a calculated one from the Alexandria database"}, "ground_state": {"method": "r²SCAN", "program": "dft", "energy_above_hull_meV_per_atom": 7, "magnetic_order": "none"}, "notes_on_the_results": {"notes": ["The crystal is so anisotropic that its polycrystal's moduli are only a rough guide."]}, "run_times": {"this_property": ["r²SCAN relaxation in a fixed cell for the elastic constants, 9 runs (10 atoms, 336 k-points): from 11 s (1 step) to 24 s (4 steps) on 16 vCPUs (AMD EPYC), summing to 2.7 min.", "r²SCAN single point for the elastic constants (10 atoms, 336 k-points): 10 s on 4 vCPUs (AMD EPYC).", "Together these used 44 vCPU-minutes."]}}